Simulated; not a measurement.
{"formula": "C2H2Cl4", "space_group": "P2_12_12_1", "property": "relaxed structure and formation energy", "method": {"name": "r²SCAN+rVV10", "program": "dft", "known_error": "On molecular and organic crystals with hydrogen in our tests, none with a Hubbard U, it put 14 formation energies 0.1 eV per atom below their measured enthalpies, and made volumes 5% too small, on average. Its competing phases and elements may have used any of our builds. Put on one zero, their energies agreed within 0.13 meV per atom in nine of ten, but about one magnetic run in fifty ended in another state."}, "notes": ["A learned potential took the relaxation's first steps, and DFT finished it. No distortion of lower symmetry was looked for, except any that an order of spins or orbitals brings, so the crystal may be unstable against one.", "The hull is built from a list of measured and predicted phases of these elements, in the same method. Most of those were relaxed by a learned potential and then loosely by DFT, which in a few left the potential's cell as it was.", "The formation energy leaves out zero-point energy, which matters with so much hydrogen.", "The cohesive energy is relative to free atoms, and not to free molecules.", "An organic compound can lie far above the hull and still keep, since its bonds change only over high barriers.", "The groups are judged by their atoms' distances, and leave out bonds to metals.", "A label such as C1 counts that element's sites, in the structure's order.", "The formation energy is relative to graphite, H₂ molecules and Cl₂ molecules.", "Another structure of this formula may hold other molecules, as an isomer does, and then isn't a form of the same compound.", "In a crystal of molecules, the gap in r²SCAN+rVV10 was typically 35 to 45% narrower than by G₀W₀ in our tests."], "caution": "Some of these results are doubtful; see the notes after them.", "structure": {"cell": {"a": 8.589, "b": 10.265, "c": 12.637}, "sites": [["C", "4a", 0.2251, 0.0853, 0.2909], ["C", "4a", 0.2263, 0.3485, 0.7641], ["C", "4a", 0.2507, 0.1589, 0.3941], ["C", "4a", 0.252, 0.4218, 0.8675], ["H", "4a", 0.1515, 0.7744, 0.8844], ["H", "4a", 0.165, 0.4998, 0.354], ["H", "4a", 0.1646, 0.6958, 0.2389], ["H", "4a", 0.1692, 0.968, 0.771], ["Cl", "4a", 0.0715, 0.9703, 0.2997], ["Cl", "4a", 0.0783, 0.4931, 0.9163], ["Cl", "4a", 0.0865, 0.2543, 0.4303], ["Cl", "4a", 0.0863, 0.2225, 0.7766], ["Cl", "4a", 0.1694, 0.4608, 0.6641], ["Cl", "4a", 0.1647, 0.6845, 0.4628], ["Cl", "4a", 0.1897, 0.1976, 0.187], ["Cl", "4a", 0.1994, 0.953, 0.9959]], "relaxed_in": "r²SCAN+rVV10", "before_relaxation": {"source": "a measured one from the Crystallography Open Database", "space_group": "P2_12_12_1", "cell": {"a": 8.869, "b": 10.501, "c": 12.835}, "sites": [["C", "4a", 0.2228, 0.0891, 0.2923], ["C", "4a", 0.2233, 0.3464, 0.7658], ["C", "4a", 0.2465, 0.1619, 0.3919], ["C", "4a", 0.2491, 0.4204, 0.8649], ["H", "4a", 0.1709, 0.7804, 0.8824], ["H", "4a", 0.1796, 0.5133, 0.3507], ["H", "4a", 0.1834, 0.6918, 0.245], ["H", "4a", 0.1866, 0.9567, 0.7767], ["Cl", "4a", 0.0727, 0.9779, 0.3007], ["Cl", "4a", 0.0815, 0.4921, 0.9126], ["Cl", "4a", 0.085, 0.2526, 0.4267], ["Cl", "4a", 0.0873, 0.2251, 0.7801], ["Cl", "4a", 0.1667, 0.4554, 0.6668], ["Cl", "4a", 0.17, 0.6829, 0.4596], ["Cl", "4a", 0.1886, 0.1972, 0.1888], ["Cl", "4a", 0.2041, 0.9462, 0.9921]]}}, "values": {"formation_energy_eV_per_atom": -0.331, "energy_above_hull_meV_per_atom": 85, "cohesive_energy_eV_per_atom": 3.5, "band_gap_eV": 5.25, "gap_is_direct": true, "least_direct_gap_eV": 5.25, "density_g_per_cm3": 2.0, "volume_Å3_per_atom": 17.41, "magnetic_order": "none", "covalent_groups_of_non_metals_per_formula_unit": {"C2H2Cl4": 1}, "dimensions_of_bonding": 0, "is_polar": false, "nearest_neighbours_Å": {"C–H": 1.09, "C–Cl": 1.77}, "neighbours": {"C1, C2, C3 and C4": "1 H at 1.09 Å, 1 C at 1.52 Å and 2 Cl at 1.77 to 1.78 Å", "H1, H2, H3 and H4": "1 C at 1.09 Å", "Cl1, Cl2, Cl3, Cl4, Cl5, Cl6, Cl7 and Cl8": "1 C at 1.77 to 1.78 Å"}, "lowest_mixture_of_other_formulas": [{"formula": "HCl", "space_group": "Cmc2_1", "share_of_atoms": 0.5, "formation_energy_eV_per_atom": -0.632, "structure_is_from": "the Materials Project"}, {"formula": "C2Cl6", "space_group": "Pnma", "share_of_atoms": 0.333, "formation_energy_eV_per_atom": -0.301, "structure_is_from": "the Materials Project"}, {"formula": "C", "share_of_atoms": 0.167}], "energy_above_that_mixture_meV_per_atom": 85}, "measured": ["Measured at 215 K: a = 8.869 Å, b = 10.501 Å and c = 12.835 Å (Bujak et al., Chemical Communications, 2011; COD 7106716). The relaxed volume is 6.8% smaller. In the measured cell, the relaxed fractional coordinates put every atom but H within 0.10 Å of its measured place, and every H within 0.21 Å. A measured place of H is often rough, above all where it was found with X-rays, which hardly see H and put it too near the atom that it is bonded to.", "Measured: volume 18.68 Å³/atom (215 K, diffraction)."], "notes_on_the_results": {"notes": ["Its volume ends 7% smaller than in the measured structure from which it began. The calculation leaves out thermal and zero-point expansion.", "The strongest bonds, judged by their lengths, form separate C₂H₂Cl₄ groups, and the shortest contact between those is H–Cl at 2.71 Å. Between atoms other than H it is Cl–Cl at 3.33 Å.", "Another structure of this formula, a measured one (COD 4507742) in space group P2_1/c, lies 1 meV per atom above the crystal, which counts as a tie, and has nearly the same volume.", "No moments survive from a start with parallel spins.", "The band gap is direct, at Γ. The valence bands are as high at a point near k = (0, 0.22, 0), to within 0.01 eV. Here k is in the reciprocal axes of the conventional cell."]}, "run_times": {"relaxation_and_ground_state": ["The learned potential PET-MAD, first guess at the structure, which DFT may not use (64 atoms): 21 s on 4 vCPUs (AMD EPYC).", "r²SCAN+rVV10 single point (64 atoms, 8 k-points, spin-polarised): 27 s on 16 vCPUs (Intel Xeon).", "r²SCAN+rVV10 relaxation, 2 runs (64 atoms): 40 s (36 k-points, 2 steps) and 44 s (8 k-points, 8 steps) on 16 vCPUs (Intel Xeon).", "r²SCAN+rVV10 single point with band energies, 2 runs (64 atoms, 12 k-points): 38 s (bands at 11 k-points) and 1.8 min (bands at 47 k-points) on 16 vCPUs (Intel Xeon).", "Together these used 69 vCPU-minutes."]}}